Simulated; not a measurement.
{"formula": "LaAg2", "space_group": "P6/mmm", "property": "electric field gradients and quadrupole couplings", "method": {"name": "r²SCAN", "program": "dft", "known_error": "In our tests on 74 crystals, 83 quadrupole couplings of various elements lay typically 10% from the measured ones, and within 25% four times in five, though small ones can be far off."}, "notes": ["The gradients are for atoms at rest. Vzz is the tensor's principal value of largest size. A coupling is the size of eQVzz/h, for the isotope's tabulated quadrupole moment Q (Stone, IAEA, INDC(NDS)-0833, 2021)."], "caution": "Some of these results are doubtful; see the notes after them.", "values": {"sites": {"La": {"Vzz_1e21_V_per_m2": 5.98, "asymmetry": 0.0, "Vzz_axis": "along c (towards a neighbouring La)", "isotope": "139La", "quadrupole_coupling_size_MHz": 29.8, "highest_NQR_line_MHz": 6.38}, "Ag": {"Vzz_1e21_V_per_m2": 10.8, "asymmetry": 0.0}}}, "structure": {"cell": {"a": 4.793, "c": 3.734}, "sites": [["La", "1a", 0, 0, 0], ["Ag", "2d", "1/3", "2/3", 0.5]], "relaxed_in": "r²SCAN", "starting_structure": "a calculated one from the Alexandria database"}, "ground_state": {"method": "r²SCAN", "program": "dft", "energy_above_hull_meV_per_atom": 7, "magnetic_order": "none"}, "notes_on_the_results": {"notes": ["At Ag, a coarser mesh of k-points may change the gradient by up to a quarter, or by 0.04 × 10²¹ V/m² where it is small.", "The remaining notes are on the crystal's structure and ground state.", "The crystal lies 7 meV per atom above another structure of this formula, one from the Materials Project in space group Imma."]}, "run_times": {"this_property": ["r²SCAN single point with electric field gradients (3 atoms, 15,870 k-points): 10 s on 16 vCPUs (AMD EPYC).", "r²SCAN single point with electric field gradients (3 atoms, 6,358 k-points): 19 s on 4 vCPUs (AMD EPYC).", "Together these used 3.9 vCPU-minutes."]}}